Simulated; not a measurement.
{"formula": "LiZnPO4·H2O", "space_group": "Pna2_1", "property": "infrared spectrum", "method": {"name": "r²SCAN, from the harmonic vibrations at Γ and the Born charges", "program": "dft", "known_error": "In our tests of r²SCAN on 200 measured infrared and Raman lines of 41 crystals, half of the frequencies were within 1.6% and nine in ten within 7%, soft ones worst, but no intensity was compared with a measurement."}, "notes": ["By symmetry, the optical modes are 30A2, seen in Raman spectra alone; and 29A1 + 29B1 + 29B2, seen in both Raman and infrared spectra.", "Only a few kinds of bond are examined in naming a mode's motion, so it may also stretch others.", "The lines are at their harmonic, transverse frequencies. Stability away from Γ wasn't calculated. Intensities are areas, averaged over directions and for a mole of the formula as it's written. A relative one has the largest as 100, and is null where symmetry forbids the line. Brackets give the direction of the field that is absorbed. Only the main shares of the kinetic energy are given.", "Harmonic stretches of bonds to H lie several per cent above the real ones.", "The remaining notes are on the crystal's structure and ground state.", "The gap in r²SCAN is typically 20 to 30% too narrow, by our tests."], "values": {"infrared_active_lines": 87, "strongest_line_cm-1": 1040, "its_intensity_km_per_mol": 907, "total_intensity_km_per_mol": 5901, "highest_polar_longitudinal_frequency_cm-1": 3662, "lines": [{"frequency_cm-1": 44, "symmetry": "A1 (∥ c)", "relative_intensity": 0, "raman_active": true, "kinetic_energy": "O 45%, Zn 32%, P 16%"}, {"frequency_cm-1": 53, "symmetry": "B2 (∥ b)", "relative_intensity": 0, "raman_active": true, "kinetic_energy": "Zn 43%, O 37%, P 16%"}, {"frequency_cm-1": 79, "symmetry": "A2", "relative_intensity": null, "raman_active": true, "kinetic_energy": "O 80%", "motion": "shifts H₂O groups"}, {"frequency_cm-1": 79, "symmetry": "A1 (∥ c)", "relative_intensity": 0, "raman_active": true, "kinetic_energy": "O 73%", "motion": "shifts H₂O groups"}, {"frequency_cm-1": 86, "symmetry": "B2 (∥ b)", "relative_intensity": 0, "raman_active": true, "kinetic_energy": "O 66%, Zn 17%"}, {"frequency_cm-1": 89, "symmetry": "A2", "relative_intensity": null, "raman_active": true, "kinetic_energy": "O 70%, Zn 24%", "motion": "turns PO₄ groups"}, {"frequency_cm-1": 99, "symmetry": "A1 (∥ c)", "relative_intensity": 0, "raman_active": true, "kinetic_energy": "Zn 56%, O 28%"}, {"frequency_cm-1": 103, "symmetry": "B1 (∥ a)", "relative_intensity": 0, "raman_active": true, "kinetic_energy": "O 64%, Zn 28%"}, {"frequency_cm-1": 106, "symmetry": "B1 (∥ a)", "relative_intensity": 0, "raman_active": true, "kinetic_energy": "O 69%, Zn 16%"}, {"frequency_cm-1": 109, "symmetry": "A2", "relative_intensity": null, "raman_active": true, "kinetic_energy": "Zn 52%, O 34%"}, {"frequency_cm-1": 113, "symmetry": "B1 (∥ a)", "relative_intensity": 0, "raman_active": true, "kinetic_energy": "O 67%, Zn 19%"}, {"frequency_cm-1": 115, "symmetry": "A1 (∥ c)", "relative_intensity": 0, "raman_active": true, "kinetic_energy": "O 65%, Zn 18%"}, {"frequency_cm-1": 121, "symmetry": "B2 (∥ b)", "relative_intensity": 0, "raman_active": true, "kinetic_energy": "O 64%, Zn 24%"}, {"frequency_cm-1": 126, "symmetry": "A2", "relative_intensity": null, "raman_active": true, "kinetic_energy": "O 62%, Zn 23%"}, {"frequency_cm-1": 131, "symmetry": "A1 (∥ c)", "relative_intensity": 2, "raman_active": true, "kinetic_energy": "O 80%"}, {"frequency_cm-1": 132, "symmetry": "B1 (∥ a)", "relative_intensity": 0, "raman_active": true, "kinetic_energy": "Zn 52%, O 37%"}, {"frequency_cm-1": 134, "symmetry": "B2 (∥ b)", "relative_intensity": 0, "raman_active": true, "kinetic_energy": "O 82%", "motion": "shifts H₂O groups"}, {"frequency_cm-1": 136, "symmetry": "A2", "relative_intensity": null, "raman_active": true, "kinetic_energy": "Zn 43%, O 41%"}, {"frequency_cm-1": 139, "symmetry": "A2", "relative_intensity": null, "raman_active": true, "kinetic_energy": "O 53%, Zn 26%"}, {"frequency_cm-1": 157, "symmetry": "B1 (∥ a)", "relative_intensity": 1, "raman_active": true, "kinetic_energy": "O 57%, Zn 30%"}, {"frequency_cm-1": 169, "symmetry": "B2 (∥ b)", "relative_intensity": 0, "raman_active": true, "kinetic_energy": "O 54%, Zn 33%"}, {"frequency_cm-1": 173, "symmetry": "B2 (∥ b)", "relative_intensity": 1, "raman_active": true, "kinetic_energy": "O 73%"}, {"frequency_cm-1": 181, "symmetry": "B1 (∥ a)", "relative_intensity": 3, "raman_active": true, "kinetic_energy": "O 66%, Zn 17%"}, {"frequency_cm-1": 182, "symmetry": "A1 (∥ c)", "relative_intensity": 0, "raman_active": true, "kinetic_energy": "O 71%, H 16%"}, {"frequency_cm-1": 186, "symmetry": "A2", "relative_intensity": null, "raman_active": true, "kinetic_energy": "O 56%, Zn 20%, H 17%"}, {"frequency_cm-1": 194, "symmetry": "A1 (∥ c)", "relative_intensity": 1, "raman_active": true, "kinetic_energy": "O 83%", "motion": "shifts H₂O groups"}, {"frequency_cm-1": 199, "symmetry": "A2", "relative_intensity": null, "raman_active": true, "kinetic_energy": "O 80%", "motion": "shifts H₂O groups"}, {"frequency_cm-1": 217, "symmetry": "B1 (∥ a)", "relative_intensity": 0, "raman_active": true, "kinetic_energy": "O 68%, Zn 21%"}, {"frequency_cm-1": 225, "symmetry": "B2 (∥ b)", "relative_intensity": 2, "raman_active": true, "kinetic_energy": "O 76%"}, {"frequency_cm-1": 226, "symmetry": "A1 (∥ c)", "relative_intensity": 0, "raman_active": true, "kinetic_energy": "O 43%, Zn 28%, H 24%"}, {"frequency_cm-1": 227, "symmetry": "A2", "relative_intensity": null, "raman_active": true, "kinetic_energy": "O 55%, H 26%"}, {"frequency_cm-1": 229, "symmetry": "B1 (∥ a)", "relative_intensity": 0, "raman_active": true, "kinetic_energy": "O 81%", "motion": "shifts H₂O groups"}, {"frequency_cm-1": 233, "symmetry": "A1 (∥ c)", "relative_intensity": 8, "raman_active": true, "kinetic_energy": "O 36%, Zn 28%, H 28%"}, {"frequency_cm-1": 234, "symmetry": "B2 (∥ b)", "relative_intensity": 3, "raman_active": true, "kinetic_energy": "O 59%, Zn 29%"}, {"frequency_cm-1": 236, "symmetry": "A2", "relative_intensity": null, "raman_active": true, "kinetic_energy": "H 35%, O 35%, Zn 15%"}, {"frequency_cm-1": 254, "symmetry": "B1 (∥ a)", "relative_intensity": 1, "raman_active": true, "kinetic_energy": "O 62%"}, {"frequency_cm-1": 263, "symmetry": "A2", "relative_intensity": null, "raman_active": true, "kinetic_energy": "O 52%, Zn 31%"}, {"frequency_cm-1": 268, "symmetry": "B2 (∥ b)", "relative_intensity": 2, "raman_active": true, "kinetic_energy": "O 50%, Zn 36%"}, {"frequency_cm-1": 276, "symmetry": "A1 (∥ c)", "relative_intensity": 2, "raman_active": true, "kinetic_energy": "O 52%, Zn 26%"}, {"frequency_cm-1": 289, "symmetry": "B1 (∥ a)", "relative_intensity": 9, "raman_active": true, "kinetic_energy": "O 61%, Zn 18%"}, {"frequency_cm-1": 297, "symmetry": "B2 (∥ b)", "relative_intensity": 1, "raman_active": true, "kinetic_energy": "O 62%, Zn 22%"}, {"frequency_cm-1": 299, "symmetry": "A1 (∥ c)", "relative_intensity": 1, "raman_active": true, "kinetic_energy": "O 50%, Zn 23%, P 16%"}, {"frequency_cm-1": 299, "symmetry": "A2", "relative_intensity": null, "raman_active": true, "kinetic_energy": "O 61%, P 23%"}, {"frequency_cm-1": 351, "symmetry": "A2", "relative_intensity": null, "raman_active": true, "kinetic_energy": "O 65%"}, {"frequency_cm-1": 360, "symmetry": "A1 (∥ c)", "relative_intensity": 0, "raman_active": true, "kinetic_energy": "O 74%"}, {"frequency_cm-1": 361, "symmetry": "B1 (∥ a)", "relative_intensity": 0, "raman_active": true, "kinetic_energy": "O 61%, Zn 21%"}, {"frequency_cm-1": 370, "symmetry": "B2 (∥ b)", "relative_intensity": 1, "raman_active": true, "kinetic_energy": "O 62%, Li 25%"}, {"frequency_cm-1": 378, "symmetry": "B2 (∥ b)", "relative_intensity": 4, "raman_active": true, "kinetic_energy": "O 50%, H 39%"}, {"frequency_cm-1": 379, "symmetry": "B1 (∥ a)", "relative_intensity": 9, "raman_active": true, "kinetic_energy": "H 58%, O 21%", "motion": "turns H₂O groups"}, {"frequency_cm-1": 389, "symmetry": "A1 (∥ c)", "relative_intensity": 4, "raman_active": true, "kinetic_energy": "O 63%, Li 33%"}, {"frequency_cm-1": 391, "symmetry": "A2", "relative_intensity": null, "raman_active": true, "kinetic_energy": "O 69%, Li 23%", "motion": "bends PO₄ groups"}, {"frequency_cm-1": 398, "symmetry": "B1 (∥ a)", "relative_intensity": 3, "raman_active": true, "kinetic_energy": "O 57%, Li 37%"}, {"frequency_cm-1": 407, "symmetry": "B2 (∥ b)", "relative_intensity": 1, "raman_active": true, "kinetic_energy": "H 40%, Li 29%, O 22%"}, {"frequency_cm-1": 414, "symmetry": "A2", "relative_intensity": null, "raman_active": true, "kinetic_energy": "Li 63%, O 29%"}, {"frequency_cm-1": 418, "symmetry": "A1 (∥ c)", "relative_intensity": 1, "raman_active": true, "kinetic_energy": "Li 62%, O 32%"}, {"frequency_cm-1": 427, "symmetry": "B1 (∥ a)", "relative_intensity": 3, "raman_active": true, "kinetic_energy": "Li 49%, H 24%, O 23%"}, {"frequency_cm-1": 437, "symmetry": "B2 (∥ b)", "relative_intensity": 19, "raman_active": true, "kinetic_energy": "Li 44%, O 40%"}, {"frequency_cm-1": 455, "symmetry": "B2 (∥ b)", "relative_intensity": 0, "raman_active": true, "kinetic_energy": "Li 66%, O 29%"}, {"frequency_cm-1": 461, "symmetry": "A1 (∥ c)", "relative_intensity": 4, "raman_active": true, "kinetic_energy": "Li 70%, O 25%"}, {"frequency_cm-1": 469, "symmetry": "B1 (∥ a)", "relative_intensity": 6, "raman_active": true, "kinetic_energy": "Li 70%, O 23%"}, {"frequency_cm-1": 475, "symmetry": "A2", "relative_intensity": null, "raman_active": true, "kinetic_energy": "Li 65%, O 29%"}, {"frequency_cm-1": 480, "symmetry": "A1 (∥ c)", "relative_intensity": 10, "raman_active": true, "kinetic_energy": "Li 55%, O 33%"}, {"frequency_cm-1": 486, "symmetry": "B2 (∥ b)", "relative_intensity": 0, "raman_active": true, "kinetic_energy": "Li 53%, O 38%"}, {"frequency_cm-1": 487, "symmetry": "B1 (∥ a)", "relative_intensity": 4, "raman_active": true, "kinetic_energy": "Li 47%, O 39%"}, {"frequency_cm-1": 494, "symmetry": "A2", "relative_intensity": null, "raman_active": true, "kinetic_energy": "Li 60%, O 24%"}, {"frequency_cm-1": 513, "symmetry": "B1 (∥ a)", "relative_intensity": 2, "raman_active": true, "kinetic_energy": "O 81%", "motion": "bends PO₄ groups"}, {"frequency_cm-1": 522, "symmetry": "A1 (∥ c)", "relative_intensity": 1, "raman_active": true, "kinetic_energy": "O 81%", "motion": "bends PO₄ groups"}, {"frequency_cm-1": 523, "symmetry": "A2", "relative_intensity": null, "raman_active": true, "kinetic_energy": "O 83%", "motion": "bends PO₄ groups"}, {"frequency_cm-1": 531, "symmetry": "B2 (∥ b)", "relative_intensity": 0, "raman_active": true, "kinetic_energy": "O 69%, Li 21%", "motion": "bends PO₄ groups"}, {"frequency_cm-1": 553, "symmetry": "B2 (∥ b)", "relative_intensity": 2, "raman_active": true, "kinetic_energy": "O 64%, P 30%", "motion": "bends PO₄ groups"}, {"frequency_cm-1": 557, "symmetry": "B1 (∥ a)", "relative_intensity": 9, "raman_active": true, "kinetic_energy": "O 64%, P 27%", "motion": "bends PO₄ groups"}, {"frequency_cm-1": 565, "symmetry": "A1 (∥ c)", "relative_intensity": 0, "raman_active": true, "kinetic_energy": "O 68%, P 25%", "motion": "bends PO₄ groups"}, {"frequency_cm-1": 581, "symmetry": "A2", "relative_intensity": null, "raman_active": true, "kinetic_energy": "O 66%, P 21%", "motion": "bends PO₄ groups"}, {"frequency_cm-1": 606, "symmetry": "A1 (∥ c)", "relative_intensity": 17, "raman_active": true, "kinetic_energy": "O 73%, P 22%", "motion": "bends PO₄ groups"}, {"frequency_cm-1": 607, "symmetry": "B2 (∥ b)", "relative_intensity": 4, "raman_active": true, "kinetic_energy": "O 72%, P 21%", "motion": "bends PO₄ groups"}, {"frequency_cm-1": 610, "symmetry": "A2", "relative_intensity": null, "raman_active": true, "kinetic_energy": "O 68%", "motion": "bends PO₄ groups"}, {"frequency_cm-1": 613, "symmetry": "B1 (∥ a)", "relative_intensity": 0, "raman_active": true, "kinetic_energy": "O 74%, P 19%", "motion": "bends PO₄ groups"}, {"frequency_cm-1": 625, "symmetry": "B2 (∥ b)", "relative_intensity": 11, "raman_active": true, "kinetic_energy": "O 73%, P 21%", "motion": "bends PO₄ groups"}, {"frequency_cm-1": 627, "symmetry": "A1 (∥ c)", "relative_intensity": 8, "raman_active": true, "kinetic_energy": "O 67%, P 19%", "motion": "bends PO₄ groups"}, {"frequency_cm-1": 627, "symmetry": "A2", "relative_intensity": null, "raman_active": true, "kinetic_energy": "O 67%, P 17%", "motion": "bends PO₄ groups"}, {"frequency_cm-1": 633, "symmetry": "B1 (∥ a)", "relative_intensity": 0, "raman_active": true, "kinetic_energy": "O 70%, P 16%", "motion": "bends PO₄ groups"}, {"frequency_cm-1": 660, "symmetry": "B2 (∥ b)", "relative_intensity": 12, "raman_active": true, "kinetic_energy": "H 85%", "motion": "turns H₂O groups"}, {"frequency_cm-1": 661, "symmetry": "A1 (∥ c)", "relative_intensity": 6, "raman_active": true, "kinetic_energy": "H 81%", "motion": "turns H₂O groups"}, {"frequency_cm-1": 664, "symmetry": "B1 (∥ a)", "relative_intensity": 2, "raman_active": true, "kinetic_energy": "H 75%", "motion": "turns H₂O groups"}, {"frequency_cm-1": 666, "symmetry": "A2", "relative_intensity": null, "raman_active": true, "kinetic_energy": "H 79%", "motion": "turns H₂O groups"}, {"frequency_cm-1": 704, "symmetry": "A1 (∥ c)", "relative_intensity": 14, "raman_active": true, "kinetic_energy": "H 85%", "motion": "turns H₂O groups"}, {"frequency_cm-1": 716, "symmetry": "A2", "relative_intensity": null, "raman_active": true, "kinetic_energy": "H 73%, O 16%", "motion": "turns H₂O groups"}, {"frequency_cm-1": 780, "symmetry": "B2 (∥ b)", "relative_intensity": 4, "raman_active": true, "kinetic_energy": "H 85%", "motion": "turns H₂O groups"}, {"frequency_cm-1": 787, "symmetry": "B1 (∥ a)", "relative_intensity": 15, "raman_active": true, "kinetic_energy": "H 87%", "motion": "turns H₂O groups"}, {"frequency_cm-1": 970, "symmetry": "B2 (∥ b)", "relative_intensity": 4, "raman_active": true, "kinetic_energy": "O 96%", "motion": "stretches P–O symmetrically"}, {"frequency_cm-1": 971, "symmetry": "A1 (∥ c)", "relative_intensity": 4, "raman_active": true, "kinetic_energy": "O 95%", "motion": "stretches P–O"}, {"frequency_cm-1": 971, "symmetry": "A2", "relative_intensity": null, "raman_active": true, "kinetic_energy": "O 97%", "motion": "stretches P–O symmetrically"}, {"frequency_cm-1": 973, "symmetry": "B1 (∥ a)", "relative_intensity": 0, "raman_active": true, "kinetic_energy": "O 96%", "motion": "stretches P–O symmetrically"}, {"frequency_cm-1": 1001, "symmetry": "A1 (∥ c)", "relative_intensity": 59, "raman_active": true, "kinetic_energy": "O 60%, P 40%", "motion": "stretches P–O antisymmetrically"}, {"frequency_cm-1": 1007, "symmetry": "B2 (∥ b)", "relative_intensity": 26, "raman_active": true, "kinetic_energy": "O 59%, P 40%", "motion": "stretches P–O antisymmetrically"}, {"frequency_cm-1": 1017, "symmetry": "A2", "relative_intensity": null, "raman_active": true, "kinetic_energy": "O 60%, P 40%", "motion": "stretches P–O antisymmetrically"}, {"frequency_cm-1": 1023, "symmetry": "B1 (∥ a)", "relative_intensity": 12, "raman_active": true, "kinetic_energy": "O 60%, P 40%", "motion": "stretches P–O antisymmetrically"}, {"frequency_cm-1": 1035, "symmetry": "B2 (∥ b)", "relative_intensity": 54, "raman_active": true, "kinetic_energy": "O 62%, P 38%", "motion": "stretches P–O antisymmetrically"}, {"frequency_cm-1": 1040, "symmetry": "A1 (∥ c)", "relative_intensity": 26, "raman_active": true, "kinetic_energy": "O 64%, P 36%", "motion": "stretches P–O antisymmetrically"}, {"frequency_cm-1": 1040, "symmetry": "B1 (∥ a)", "relative_intensity": 100, "raman_active": true, "kinetic_energy": "O 58%, P 42%", "motion": "stretches P–O antisymmetrically"}, {"frequency_cm-1": 1042, "symmetry": "A2", "relative_intensity": null, "raman_active": true, "kinetic_energy": "O 60%, P 39%", "motion": "stretches P–O antisymmetrically"}, {"frequency_cm-1": 1046, "symmetry": "A1 (∥ c)", "relative_intensity": 2, "raman_active": true, "kinetic_energy": "O 57%, P 42%", "motion": "stretches P–O antisymmetrically"}, {"frequency_cm-1": 1116, "symmetry": "B1 (∥ a)", "relative_intensity": 0, "raman_active": true, "kinetic_energy": "O 60%, P 39%", "motion": "stretches P–O antisymmetrically"}, {"frequency_cm-1": 1131, "symmetry": "B2 (∥ b)", "relative_intensity": 2, "raman_active": true, "kinetic_energy": "O 58%, P 38%", "motion": "stretches P–O antisymmetrically"}, {"frequency_cm-1": 1144, "symmetry": "A2", "relative_intensity": null, "raman_active": true, "kinetic_energy": "O 59%, P 40%", "motion": "stretches P–O antisymmetrically"}, {"frequency_cm-1": 1652, "symmetry": "A1 (∥ c)", "relative_intensity": 21, "raman_active": true, "kinetic_energy": "H 93%", "motion": "bends H₂O groups"}, {"frequency_cm-1": 1653, "symmetry": "A2", "relative_intensity": null, "raman_active": true, "kinetic_energy": "H 93%", "motion": "bends H₂O groups"}, {"frequency_cm-1": 1663, "symmetry": "B1 (∥ a)", "relative_intensity": 4, "raman_active": true, "kinetic_energy": "H 92%", "motion": "bends H₂O groups"}, {"frequency_cm-1": 1664, "symmetry": "B2 (∥ b)", "relative_intensity": 0, "raman_active": true, "kinetic_energy": "H 93%", "motion": "bends H₂O groups"}, {"frequency_cm-1": 3579, "symmetry": "A1 (∥ c)", "relative_intensity": 39, "raman_active": true, "kinetic_energy": "H 96%", "motion": "stretches O–H symmetrically"}, {"frequency_cm-1": 3580, "symmetry": "A2", "relative_intensity": null, "raman_active": true, "kinetic_energy": "H 96%", "motion": "stretches O–H symmetrically"}, {"frequency_cm-1": 3618, "symmetry": "B1 (∥ a)", "relative_intensity": 8, "raman_active": true, "kinetic_energy": "H 96%", "motion": "stretches O–H"}, {"frequency_cm-1": 3620, "symmetry": "B2 (∥ b)", "relative_intensity": 10, "raman_active": true, "kinetic_energy": "H 96%", "motion": "stretches O–H"}, {"frequency_cm-1": 3646, "symmetry": "A1 (∥ c)", "relative_intensity": 1, "raman_active": true, "kinetic_energy": "H 93%", "motion": "stretches O–H antisymmetrically"}, {"frequency_cm-1": 3648, "symmetry": "A2", "relative_intensity": null, "raman_active": true, "kinetic_energy": "H 93%", "motion": "stretches O–H antisymmetrically"}, {"frequency_cm-1": 3648, "symmetry": "B2 (∥ b)", "relative_intensity": 54, "raman_active": true, "kinetic_energy": "H 93%", "motion": "stretches O–H antisymmetrically"}, {"frequency_cm-1": 3650, "symmetry": "B1 (∥ a)", "relative_intensity": 0, "raman_active": true, "kinetic_energy": "H 93%", "motion": "stretches O–H antisymmetrically"}]}, "structure": {"cell": {"a": 10.789, "b": 7.946, "c": 4.978}, "sites": [["Li", "4a", 0.1906, 0.1881, 0], ["Zn", "4a", 0.1237, 0.3786, 0.4998], ["H", "4a", -0.0168, 1.0039, 0.6118], ["H", "4a", 0.025, 0.8228, 0.5804], ["P", "4a", 0.1636, 0.5942, 0.9964], ["O", "4a", 0.0221, 0.0904, 0.9874], ["O", "4a", 0.0436, 0.6866, 0.9199], ["O", "4a", 0.1613, 0.4142, 0.8773], ["O", "4a", 0.1788, 0.5794, 0.3039], ["O", "4a", 0.2263, 0.1917, 0.3777]], "relaxed_in": "r²SCAN", "starting_structure": "a calculated one from the Materials Project"}, "ground_state": {"method": "r²SCAN", "program": "dft", "energy_above_hull_meV_per_atom": 11, "magnetic_order": "none"}, "notes_on_the_results": {"notes": ["The Born charges, as means over directions and each element's atoms, are 1.04 for Li, 2.08 for Zn, 0.51 for H, 3.39 for P and −1.51 for O. A line's dipole needn't follow from the mean Born charges, since their principal values run from −2.79 to −0.85 for O.", "The remaining notes are on the crystal's structure and ground state.", "Another structure of this formula, a measured one (COD 7028168) in space group Pca2_1, lies 5 meV per atom below the crystal."]}, "run_times": {"this_property": ["r²SCAN DFPT Γ-point phonons, permittivity and Born charges with their ground state (40 atoms, 45 k-points, further k-points of its own for the field's response): 7.8 min on 16 vCPUs (Intel Xeon)."]}}